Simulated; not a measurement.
{"step": "SiHOC(CH3)(CHC(CH3)(O))* → acac* + SiH*", "abbreviations": {"acac": "acetylacetonate, C5H7O2"}, "face": "Co(0001)", "about": "Part of a network of reactions for the thermal atomic layer deposition of Co on itself. The slab was cut from the crystal at rev-vdW-DF2's lattice (a = 2.478, c = 4.003 Å), and is 6.0 Å thick, with its lowest 50% of atoms held. It's a magnet in rev-vdW-DF2, with up to 1.7 μB on an atom, and the learned potentials that proposed its structures take no spin. In rev-vdW-DF2's tests of this slab with Cl, CO and an adatom, a finer k-mesh than the energies' moved an energy of adsorption by up to 0.02 eV (1.2%), a wider cell (where the site was the same) by 0.01 eV (0.7%), and more held layers by 0.02 eV (0.9%), where the percentages are of those energies' mean size. r²SCAN+rVV10 makes the clean slab a stronger magnet than rev-vdW-DF2 does (1.80 μB an atom against 1.67), and can stand apart on it: counted from CH₄ and H₂, it puts a C atom 0.67 eV higher, against at most 0.13 on the pure metals without spin.", "method": "Plane-wave PAW DFT in our DFT code. rev-vdW-DF2 made the structures and vibrations, from starts that learned potentials proposed, and r²SCAN+rVV10, optB88-vdW and RPBE are single points on those structures. optB88-vdW is close kin to rev-vdW-DF2, so their agreement shows little, and RPBE has no dispersion, so it binds large fragments too weakly. A star marks what is adsorbed. Each fragment is alone in its cell on a clean face, where a film that grows is crowded and rough. Energies are electronic, with no zero-point energy unless they say so. The slab is Co64, with its lowest 32 atoms held, in a cell of 0.85 nm² by 22.5 Å, with a dipole correction. Its k-mesh is 2×2 shifted for structures and 3×3 shifted for energies, which are extrapolated from a Gaussian smearing of 0.2 eV. Each energy had a search for lower electronic states. rev-vdW-DF2's also tested for a magnet, and the other methods have spin only where it found one. Wavenumbers are with the slab held still, so by the reduced mass the stretch of a bond to one of its atoms is too low, by up to about half where that atom is much the lighter. Reactants and products are each at their lowest found, and apart, from runs that aren't among those timed here. Atoms count as bonded within 1.22 times the sum of their covalent radii plus 0.1 Å, and hollows of different stacking aren't told apart.", "search": "The learned potential PET-MAD began 18 scans and 40 guesses with the bonds half made, and refined the lowest, which it also tried at 24 other places. Another learned potential climbed from 32 copies of the lowest tops. DFT tried 3 of the lowest paths, and a lower one may exist. Moves between sites and conformers are taken to be faster than the step. One calculator jumped between all these structures, which is the likely cause of any warning on its trajectory's energy.", "known_errors": ["Against 15 barriers of small molecules on Ru, Rh, Ir and NiAl, derived from measurements (three are those of functionals that match molecular beams, one of them RPBE), the mean absolute error was 0.41 eV (46% of the mean size) in rev-vdW-DF2, 0.50 (55%) in r²SCAN+rVV10, 0.35 (39%) in optB88-vdW and 0.16 (18%) in RPBE. On average rev-vdW-DF2 put the 7 from the gas 0.56 eV (77%) too low, the 5 splittings on the surface 0.29 eV (31%) too low and the 3 recombinations 0.28 eV (22%) too high. In rev-vdW-DF2, 29 differences between them of over 0.2 eV (0.87 on average) were 58% off, and 86% had the right sign. So rev-vdW-DF2 missed our pass mark (0.2 eV and 25%, with differences under 50% off and 85% right in sign). RPBE met it. Trends between faces are barely tested. No measured case had a halogen, a precursor or a large ligand, or was on Mo or a silicide.", "A random 162 steps were searched again on PET-MAD alone, about three times as hard and from another seed. In rev-vdW-DF2 its top was over 0.1 eV lower (about 14% of a typical barrier) in 24, and that much higher in 11. Only 10 of the lower ones were converged saddles that lead to the products, and those were at most 0.5 eV lower.", "As a test of the program alone, VASP made r²SCAN+rVV10 single points on the same structures for 1099 steps of smaller fragments without spin. Its barriers differed from our DFT code's by a mean 0.004 eV (0.6% of their mean size), and by at most 0.03."], "outcome": "The top is a saddle that was converged on DFT's forces, with a negative curvature along its mode. DFT relaxations from its two sides gave the structures before and after it. Those could stop at 0.05 eV/Å, so either may be a shelf and no true minimum.", "top_above_the_reactants_eV": {"rev-vdW-DF2": 0.67, "r²SCAN+rVV10": 0.93, "optB88-vdW": 0.67, "RPBE": 0.76, "range": "0.26 eV, 34% of their mean size (0.26 eV without RPBE)"}, "reaction_energy_eV": {"rev-vdW-DF2": 0.2, "r²SCAN+rVV10": 0.27, "optB88-vdW": 0.19, "RPBE": 0.17, "range": "0.10 eV, 48% of their mean size (0.08 eV without RPBE)", "signs": "agree"}, "rates": {"about": "By transition-state theory, at kT/h over the highest in free energy of the top and the two sides, with no tunnelling, diffusion or count of equivalent paths. Where two fragments meet, a constant is per site, and is to be multiplied by both coverages. The adsorbate's atoms vibrate harmonically on a rigid slab, with imaginary modes and those under 50 cm⁻¹ raised to that, which understates the entropy of what is loosely bound.", "°C": [200, 300, 400], "forward": {"rev-vdW-DF2_zero_point_change_to_the_top_eV": -0.02, "rev-vdW-DF2_prefactor_over_the_top_at_300_°C_per_s": "3.6e+12", "log10_rate_constant_per_s": {"rev-vdW-DF2": [5.6, 6.8, 7.7], "r²SCAN+rVV10": [2.8, 4.5, 5.7], "optB88-vdW": [5.6, 6.8, 7.7], "RPBE": [4.6, 6.0, 7.0], "range": [2.8, 2.3, 2.0], "range_without_RPBE": [2.8, 2.3, 2.0]}}, "backward": {"rev-vdW-DF2_zero_point_change_to_the_top_eV": -0.01, "rev-vdW-DF2_prefactor_over_the_top_at_300_°C_per_s": "4.2e+12", "log10_rate_constant_per_s": {"rev-vdW-DF2": [7.7, 8.6, 9.2], "r²SCAN+rVV10": [5.7, 6.9, 7.8], "optB88-vdW": [7.7, 8.5, 9.2], "RPBE": [6.5, 7.6, 8.4], "range": [2.0, 1.7, 1.4], "range_without_RPBE": [2.0, 1.7, 1.4]}}}, "in_rev-vdW-DF2": {"apart": {"SiHOC(CH3)(CHC(CH3)(O))*": "C to 1 Co (×2); O to 2 Co; C to 3 Co; Si to 3 Co", "acac*": "C to 1 Co (×2); O to 2 Co (×2); C to 2 Co", "SiH*": "Si to 3 Co"}, "along_the_path": {"before": {"eV_against_the_top_on_the_structures_mesh": -0.12, "parting_O14–Si15_Å": 1.84, "bonded": "C to 1 Co (×3); O to 2 Co; O to 1 Co; Si to 3 Co"}, "top": {"eV_against_the_top_on_the_structures_mesh": 0.0, "parting_O14–Si15_Å": 2.27, "bonded": "C to 1 Co (×2); O to 2 Co; C to 2 Co; O to 1 Co; Si to 3 Co"}, "after": {"eV_against_the_top_on_the_structures_mesh": -0.25, "parting_O14–Si15_Å": 3.95, "bonded": "C to 1 Co (×2); O to 2 Co (×2); C to 2 Co; Si to 3 Co"}}, "at_the_top": {"bonds_to_the_slab_Å": {"C5–Co(s)": [2.05], "O6–Co(s)": [2.01, 2.03], "C7–Co(s)": [2.17, 2.36], "C9–Co(s)": [2.04], "O14–Co(s)": [2.04], "Si15–Co(s)": [2.22, 2.23, 2.29]}, "own_bonds_Å": {"C1–C5": 1.51, "C5–O6": 1.36, "C5–C7": 1.46, "C7–C9": 1.47, "C9–C10": 1.51, "C9–O14": 1.37, "O14–Si15": 2.27, "Si15–H16": 1.5}, "bader_charge_e": -0.68, "bader_charges_e": {"C1": 0.03, "C5": 0.48, "O6": -1.06, "C7": -0.16, "C9": 0.46, "C10": 0.02, "O14": -1.08, "Si15": 1.11}, "work_function_eV": {"clean": 5.21, "with_it": 4.19}, "d_band_centre_of_the_bonded_atoms_when_clean_eV": -1.39, "moment_of_the_cell_μB": {"clean": 106.89, "with_it": 104.0}, "largest_move_of_a_slab_atom_Å": 0.12, "wavenumbers_cm-1": "85i 97 120 136 160 171 202 209 224 246 257 280 305 344 361 374 411 438 477 537 611 638 782 825 886 933 977 991 994 1087 1165 1193 1236 1343 1347 1367 1405 1408 1418 1421 2088 2895 2907 2945 2973 3011 3019 3024", "structure_Å": "C1 0.00 0.00 2.99; H2 0.96 0.53 3.07; H3 -0.48 -0.01 3.98; H4 0.19 -1.04 2.69; C5 -0.92 0.67 2.00; O6 -2.01 -0.06 1.64; C7 -0.99 2.12 1.98; H8 -0.11 2.59 2.43; C9 -2.16 3.01 2.01; C10 -2.05 4.24 2.89; H11 -2.74 5.03 2.56; H12 -2.31 3.96 3.93; H13 -1.03 4.65 2.88; O14 -3.43 2.50 1.91; Si15 -5.30 3.75 1.69; H16 -5.35 3.80 3.18; Co(s) -0.28 0.92 0.07; Co(s) -1.56 -1.28 0.08; Co(s) -2.89 0.81 0.05; Co(s) -1.51 3.06 0.09; Co(s) -3.96 2.97 0.00; Co(s) -6.55 2.98 0.02; Co(s) -5.25 5.23 0.02"}}, "run_times": ["a search for a fragment's poses with the learned potential PET-MAD (80 atoms): 1,462 s on 16 vCPUs (Intel Xeon).", "a search for a step's saddles with the learned potential PET-MAD (80 atoms): 1,193 s on 16 vCPUs (Intel Xeon).", "rev-vdW-DF2 search for a saddle and its ends in our DFT code, with the learned potential PET-MAD choosing the steps, 2 runs (80 atoms): 211 to 1,698 s each on 16 vCPUs (AMD EPYC).", "rev-vdW-DF2 relaxation of a slab in our DFT code (64 atoms): 82 s on 16 vCPUs (Intel Xeon).", "rev-vdW-DF2 single point on a slab in our DFT code, with a search for lower electronic states, 3 runs (64 to 80 atoms): 138 to 294 s each on 16 vCPUs (Intel Xeon).", "r²SCAN+rVV10 single point on a slab in our DFT code, with a search for lower electronic states, 2 runs (64 to 80 atoms): 241 to 379 s each on 16 vCPUs (AMD EPYC).", "optB88-vdW single point on a slab in our DFT code, with a search for lower electronic states, 2 runs (64 to 80 atoms): 277 to 291 s each on 16 vCPUs (Intel Xeon).", "RPBE single point on a slab in our DFT code, with a search for lower electronic states, 2 runs (64 to 80 atoms): 124 to 313 s each on 16 vCPUs (AMD EPYC, Intel Xeon).", "searches for saddles and their ends with a learned potential, and not DFT (80 atoms): 23 s on one shared H100.", "rev-vdW-DF2 force constants of an adsorbate by finite differences in our DFT code, 3 runs (80 atoms): 621 to 810 s each on 16 vCPUs (AMD EPYC)."]}